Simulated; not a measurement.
{"formula": "Mg2Cu", "space_group": "I4/mcm", "property": "electric field gradients and quadrupole couplings", "method": {"name": "r²SCAN", "program": "dft", "known_error": "In our tests on 74 crystals, 83 quadrupole couplings of various elements lay typically 10% from the measured ones, and within 25% four times in five, though small ones can be far off."}, "notes": ["The gradients are for atoms at rest. Vzz is the tensor's principal value of largest size. A coupling is the size of eQVzz/h, for the isotope's tabulated quadrupole moment Q (Stone, IAEA, INDC(NDS)-0833, 2021)."], "caution": "Some of these results are doubtful; see the notes after them.", "structure": {"cell": {"a": 6.409, "c": 5.195}, "sites": [["Mg", "8h", 0.1685, 0.6685, 0], ["Cu", "4a", 0, 0, 0.25]], "relaxed_in": "r²SCAN", "starting_structure": "a calculated one from the Materials Project"}, "values": {"sites": {"Mg": {"Vzz_1e21_V_per_m2": -1.37, "asymmetry": 0.85, "isotope": "25Mg", "quadrupole_coupling_size_MHz": 6.59, "highest_NQR_line_MHz": 1.79}, "Cu": {"Vzz_1e21_V_per_m2": -3.97, "asymmetry": 0.0, "Vzz_axis": "along c (towards a neighbouring Cu)", "isotope": "63Cu", "quadrupole_coupling_size_MHz": 21.1, "highest_NQR_line_MHz": 10.6}}}, "ground_state": {"method": "r²SCAN", "program": "dft", "energy_above_hull_meV_per_atom": 8, "magnetic_order": "none"}, "notes_on_the_results": {"notes": ["By Löwdin's projections, Cu's d orbitals hold 9.85 electrons, and dxy + dx²−y² − (dxz + dyz)/2 − dz² is +0.02, with z along the axis of Vzz. These counts move charge from anions to cations, so they compare only between sites with like neighbours, and to about 0.03 electron. A positive imbalance makes Vzz more positive, but uneven p orbitals, which aren't counted, often outweigh it.", "At Mg, a coarser mesh of k-points may change the gradient by up to a quarter, or by 0.04 × 10²¹ V/m² where it is small.", "Where the asymmetry is near 1, Vzz's sign and axis say little.", "The remaining notes are on the crystal's structure and ground state.", "The crystal lies 8 meV per atom above another structure of this formula, a measured one (COD 1525235) in space group Fddd."]}, "run_times": {"this_property": ["r²SCAN single point with electric field gradients (6 atoms, 16×16×16 k-mesh): 10 s on 16 vCPUs (AMD EPYC).", "r²SCAN single point with electric field gradients (6 atoms, 12×12×12 k-mesh): 14 s on 4 vCPUs (AMD EPYC).", "r²SCAN single point (6 atoms, 864 k-points): 14 s on 4 vCPUs (AMD EPYC).", "Together these used 4.5 vCPU-minutes."]}}